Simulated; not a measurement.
{"compound": "C10H16N2S4Te", "formula": "C10H16N2S4Te", "g_per_mol": 420.1, "smiles": "S=C(S[Te]SC(=S)N1CCCC1)N1CCCC1", "crystal": "The start is a measured structure (at 293 K, Tyrra et al., 2007, doi:10.1039/b618240b; COD 7005223). As it's used here, it's in P2_1/c and is made of molecules, with 4 C10H16N2S4Te in a primitive cell.", "method": "Plane-wave PAW DFT in VASP 6.6.1, at 520 eV, without spin–orbit coupling. rev-vdW-DF2 relaxed the crystal, with its cell and in its starting symmetry unless a mode at Γ proved clearly unstable, and the free molecule. r²SCAN-D4, r²SCAN+rVV10 and, in all but the dearest crystals, PBE0-D4 are single points on those structures. The compound is taken to stay this crystal and to evaporate whole: melting, other crystal forms, the loss of a ligand and decomposition weren't calculated, so a value doesn't show that it can be sublimed. Each molecule is in a cube that keeps it over 9 Å from its images, with a dipole correction. The crystal's k-mesh is 2×2×1 for its energies, in a primitive cell of 7.8×11.7×16.3 Å, and repeats over at least 10.5 Å for its relaxation. PBE0's exact exchange is cut off at 7 Å in both phases. No larger or smaller molecule was tried in the vapour. Its vibrations weren't calculated, so it has no vapour pressure, and the crystal's stability is untested.", "known_errors": ["In a check against measurements, rev-vdW-DF2 met our marks for enthalpies and temperatures, but missed our mark for changes between like compounds. They're mostly halides, carbonyls, cyclopentadienyls and β-diketonates, with no amide or alkoxide. Some vibrations, single points and gases' shapes were redone after its first scores.", "On 69 measured crystals the enthalpy's mean error was 13% in rev-vdW-DF2, 13% in r²SCAN-D4, 19% in r²SCAN+rVV10 and 11% in PBE0-D4, with biases of +8%, +3%, +17% and +3%. Part of that is the measurements', as two of one compound differ by 13% on average, in the 39 that have several. In rev-vdW-DF2 the change between 92 like pairs was off by 14 kJ/mol (81% of its mean size), with the right sign in 40 of the 53 changes of 10 kJ/mol or more.", "On 29, the kelvins at which a measured pressure is reached were off by 8%, 12%, 8% and 12%, in that order of methods, and the pressures by a mean 1.0, 1.6, 1.0 and 1.7 powers of ten. For the 16 metal-organics, hypothetical packings included, log10 of the calculated pressure over the measured one averaged +1.2, +1.9, +0.1 and +2.4, and 9 M(acac)3's entropies of sublimation were 12 to 20% too high, which r²SCAN+rVV10's high enthalpies offset.", "Hypothetical packings were off by 24% in 25 enthalpies and 15% in 6 temperatures, in rev-vdW-DF2. The worst temperature, ZrBr4's, was off by -44%.", "A second DFT program, our DFT code, repeated 44 early crystals' static energies on the same structures. It differed by a mean 1.5% in r²SCAN+rVV10, but was always lower in rev-vdW-DF2: by 4 to 7% for compounds with carbon, and by up to 18% for halides.", "In small crystals, 680 eV (six tested) or finer grids (five) moved the static energies by 0.6% at most. Another 3 Å on the least vacuum and the mesh's least repeat (eleven) moved them by up to 0.3%, or 2% in SbI3. A larger cell for the vibrations moved six crystals' entropies by up to 1.6%, and their lowest optical modes by up to 7%, but in 39 whose first cell had forces of over 0.04 eV/Å it moved the entropy by up to 6%, and in 17 of those a low mode by 10 to 58%. ", "For a random 30 early molecules of over 35 atoms, a longer search of the gas's shapes, from another seed, gained at most 0.6 kJ/mol (0.3% of the static energy). "], "spin": {"net_unpaired_electrons": "0", "about": "No other spin of the crystal's own molecule was calculated."}, "sublimation": [{"change": "C10H16N2S4Te, crystal → C10H16N2S4Te, gas", "static_energy_kJ_per_mol": {"rev-vdW-DF2": 181.0, "r²SCAN-D4": 160.4, "r²SCAN+rVV10": 175.4, "PBE0-D4": 171.4, "range": "20.6 kJ/mol, 12% of their mean size"}, "enthalpy_at_298_K_kJ_per_mol_guessed_as_2RT_less": {"rev-vdW-DF2": 176.0, "r²SCAN-D4": 155.4, "r²SCAN+rVV10": 170.4, "PBE0-D4": 166.4, "range": "20.6 kJ/mol, 12% of their mean size"}}], "parts_of_the_first_static_energy_kJ_per_mol": {"parting_the_rigid_molecules_in_rev-vdW-DF2": 186.8, "their_relaxing_in_the_gas_in_rev-vdW-DF2": -5.8, "the_D4_term_of_r²SCAN-D4": 89.8, "the_D4_term_of_PBE0-D4": 159.4}, "in_rev-vdW-DF2": {"mean_bonds_Å": {"measured": {"Te–S": 2.506}, "relaxed_crystal": {"Te–S": 2.582}, "gas": {"Te–S": 2.562}}, "crystal": {"density_g_per_cm3": 1.895, "short_contacts_between_molecules_Å": {"Te···S": 3.47, "S···S": 3.41, "S···H": 2.76}, "space_group": "P2_1/c", "hall_symbol": "-P 2ybc", "cell_Å_and_degrees": [7.786, 11.657, 17.624, 90.0, 112.962, 90.0], "fractional_sites": "Te 0.4897 0.1354 0.8756; S 0.6709 0.0973 0.0484; S 0.2932 0.0374 0.7172; S 0.6195 0.3209 0.9608; S 0.3937 0.2827 0.7585; N 0.7556 0.2992 0.1240; N 0.2195 0.2069 0.6067; C 0.6887 0.2434 0.0523; C 0.2927 0.1759 0.6859; C 0.7666 0.4250 0.1335; C 0.8205 0.2392 0.2041; C 0.2127 0.3263 0.5776; C 0.1427 0.1251 0.5381; C 0.7933 0.4432 0.2233; C 0.8964 0.3351 0.2678; C 0.0887 0.3188 0.4858; C 0.1212 0.1962 0.4620; H 0.6389 0.4648 0.0886; H 0.8875 0.4575 0.1219; H 0.9256 0.1742 0.2067; H 0.7010 0.1942 0.2096; H 0.3556 0.3555 0.5882; H 0.1562 0.3835 0.6122; H 0.0064 0.0934 0.5351; H 0.2372 0.0509 0.5489; H 0.8715 0.5223 0.2486; H 0.6566 0.4502 0.2280; H 0.8691 0.3174 0.3232; H 0.0482 0.3446 0.2860; H 0.1259 0.3849 0.4503; H 0.9414 0.3311 0.4764; H 0.2504 0.1924 0.4504; H 0.0055 0.1641 0.4069"}, "gas": {"C10H16N2S4Te": {"search": "The learned potential OrbMol-v2 relaxed 32 shaken starts, with any groups turned, and no other isomer tried. DFT relaxed the shape that it has in the crystal's start, and the potential's lowest. They ended within 0.3 kJ/mol.", "dipole_D": 3.87, "structure_Å": "Te -0.072 0.560 0.540; S -1.540 -0.512 2.722; S 1.256 2.880 -0.419; S -0.783 -1.876 0.186; S 0.968 0.247 -1.780; N -2.157 -3.031 2.127; N 2.248 2.312 -2.822; C -1.554 -1.893 1.740; C 1.555 1.879 -1.754; C -2.168 -4.271 1.338; C -2.883 -3.172 3.397; C 2.574 1.480 -3.989; C 2.767 3.681 -2.950; C -2.682 -5.315 2.334; C -3.623 -4.502 3.232; C 3.612 2.320 -4.738; C 3.188 3.759 -4.420; H -1.158 -4.486 0.954; H -2.842 -4.159 0.469; H -3.544 -2.306 3.551; H -2.164 -3.194 4.237; H 1.665 1.307 -4.595; H 2.951 0.499 -3.663; H 3.621 3.823 -2.262; H 1.989 4.406 -2.667; H -3.174 -6.160 1.834; H -1.841 -5.712 2.926; H -3.831 -4.985 4.196; H -4.584 -4.334 2.720; H 3.632 2.096 -5.814; H 4.617 2.122 -4.330; H 2.324 4.046 -5.043; H 3.986 4.496 -4.586"}}}, "run_times": ["r²SCAN single point on a molecule, to choose its spin, in VASP (33 atoms): 64 s on 16 vCPUs (AMD EPYC).", "rev-vdW-DF2 relaxation of a crystal and its cell in VASP (132 atoms): 1,523 s on 16 vCPUs (AMD EPYC).", "single points on a crystal, up to r²SCAN+rVV10, in VASP (132 atoms): 347 s on 16 vCPUs (AMD EPYC).", "single points on a crystal, up to PBE0, in VASP (132 atoms): 4,917 s on 16 vCPUs (Intel Xeon).", "rev-vdW-DF2 single point on a molecule in its crystal's shape, in VASP (33 atoms): 256 s on 16 vCPUs (AMD EPYC).", "a search of a molecule's shapes, with the learned potential OrbMol-v2 (33 atoms): 87 s on 8 vCPUs (AMD EPYC).", "rev-vdW-DF2 relaxation of a molecule in VASP, 2 runs (33 atoms): 1,207 to 1,310 s each on 16 vCPUs (AMD EPYC).", "single points on a molecule, up to r²SCAN+rVV10, in VASP (33 atoms): 347 s on 16 vCPUs (AMD EPYC).", "single points on a molecule, up to PBE0, in VASP (33 atoms): 396 s on 16 vCPUs (Intel Xeon)."]}